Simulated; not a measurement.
{"step": "CH3CH2OH* + Cl* → CH3CH2O* + HCl*", "face": "Ni(111)", "about": "Part of a network of reactions for the thermal atomic layer deposition of Ni on itself. The slab was cut from the crystal at rev-vdW-DF2's lattice (a = 3.497 Å), and is 6.1 Å thick, with its lowest 50% of atoms held. It's a magnet in rev-vdW-DF2, with up to 0.7 μB on an atom, and the learned potentials that proposed its structures take no spin. In rev-vdW-DF2's tests of this slab with Cl, CO and an adatom, a finer k-mesh than the energies' moved an energy of adsorption by up to 0.01 eV (0.8%), a wider cell (where the site was the same) by 0.007 eV (0.4%), and more held layers by 0.01 eV (0.6%), where the percentages are of those energies' mean size. r²SCAN+rVV10 makes the clean slab a stronger magnet than rev-vdW-DF2 does (0.81 μB an atom against 0.65), and can stand apart on it: counted from CH₄ and H₂, it puts a C atom 0.48 eV higher, against at most 0.13 on the pure metals without spin.", "method": "Plane-wave PAW DFT in our DFT code. rev-vdW-DF2 made the structures and vibrations, from starts that learned potentials proposed, and r²SCAN+rVV10, optB88-vdW and RPBE are single points on those structures. optB88-vdW is close kin to rev-vdW-DF2, so their agreement shows little, and RPBE has no dispersion, so it binds large fragments too weakly. A star marks what is adsorbed. Each fragment is alone in its cell on a clean face, where a film that grows is crowded and rough. Energies are electronic, with no zero-point energy unless they say so. The slab is Ni64, with its lowest 32 atoms held, in a cell of 0.85 nm² by 22.5 Å, with a dipole correction. Its k-mesh is 2×2 shifted for structures and 3×3 shifted for energies, which are extrapolated from a Gaussian smearing of 0.2 eV. Each energy had a search for lower electronic states. rev-vdW-DF2's also tested for a magnet, and the other methods have spin only where it found one. Wavenumbers are with the slab held still, so by the reduced mass the stretch of a bond to one of its atoms is too low, by up to about half where that atom is much the lighter. Reactants and products are each at their lowest found, and apart, from runs that aren't among those timed here. Atoms count as bonded within 1.22 times the sum of their covalent radii plus 0.1 Å, and hollows of different stacking aren't told apart.", "search": "The learned potential PET-MAD began 36 scans and 80 guesses with the bonds half made, and refined the lowest, which it also tried at 24 other places. Another learned potential climbed from 32 copies of the lowest tops. DFT tried 2 of the lowest paths, and a lower one may exist. Moves between sites and conformers are taken to be faster than the step. One calculator jumped between all these structures, which is the likely cause of any warning on its trajectory's energy.", "known_errors": ["Against 15 barriers of small molecules on Ru, Rh, Ir and NiAl, derived from measurements (three are those of functionals that match molecular beams, one of them RPBE), the mean absolute error was 0.41 eV (46% of the mean size) in rev-vdW-DF2, 0.50 (55%) in r²SCAN+rVV10, 0.35 (39%) in optB88-vdW and 0.16 (18%) in RPBE. On average rev-vdW-DF2 put the 7 from the gas 0.56 eV (77%) too low, the 5 splittings on the surface 0.29 eV (31%) too low and the 3 recombinations 0.28 eV (22%) too high. In rev-vdW-DF2, 29 differences between them of over 0.2 eV (0.87 on average) were 58% off, and 86% had the right sign. So rev-vdW-DF2 missed our pass mark (0.2 eV and 25%, with differences under 50% off and 85% right in sign). RPBE met it. Trends between faces are barely tested. No measured case had a halogen, a precursor or a large ligand, or was on Mo or a silicide.", "A random 162 steps were searched again on PET-MAD alone, about three times as hard and from another seed. In rev-vdW-DF2 its top was over 0.1 eV lower (about 14% of a typical barrier) in 24, and that much higher in 11. Only 10 of the lower ones were converged saddles that lead to the products, and those were at most 0.5 eV lower.", "As a test of the program alone, VASP made r²SCAN+rVV10 single points on the same structures for 1099 steps of smaller fragments without spin. Its barriers differed from our DFT code's by a mean 0.004 eV (0.6% of their mean size), and by at most 0.03."], "outcome": "The top is a saddle that was converged on DFT's forces, with a negative curvature along its mode. DFT relaxations from its two sides gave the structures before and after it. Those could stop at 0.05 eV/Å, so either may be a shelf and no true minimum.", "top_above_the_reactants_eV": {"rev-vdW-DF2": 1.33, "r²SCAN+rVV10": 1.4, "optB88-vdW": 1.27, "RPBE": 1.23, "range": "0.17 eV, 13% of their mean size (0.13 eV without RPBE)"}, "reaction_energy_eV": {"rev-vdW-DF2": 1.06, "r²SCAN+rVV10": 1.09, "optB88-vdW": 1.02, "RPBE": 1.06, "range": "0.07 eV, 7% of their mean size (0.07 eV without RPBE)", "signs": "agree"}, "rates": {"about": "By transition-state theory, at kT/h over the highest in free energy of the top and the two sides, with no tunnelling, diffusion or count of equivalent paths. Where two fragments meet, a constant is per site, and is to be multiplied by both coverages. The adsorbate's atoms vibrate harmonically on a rigid slab, with imaginary modes and those under 50 cm⁻¹ raised to that, which understates the entropy of what is loosely bound.", "°C": [200, 300, 400], "forward": {"rev-vdW-DF2_zero_point_change_to_the_top_eV": -0.12, "rev-vdW-DF2_prefactor_over_the_top_at_300_°C_per_s": "6.3e+12", "log10_rate_constant_per_s": {"rev-vdW-DF2": [-0.1, 2.2, 3.8], "r²SCAN+rVV10": [-0.9, 1.5, 3.2], "optB88-vdW": [0.5, 2.7, 4.2], "RPBE": [0.9, 3.0, 4.5], "range": [1.8, 1.5, 1.3], "range_without_RPBE": [1.4, 1.2, 1.0]}}, "backward": {"rev-vdW-DF2_zero_point_change_to_the_top_eV": 0.0, "rev-vdW-DF2_prefactor_over_the_top_at_300_°C_per_s": "4.6e+11", "log10_rate_constant_per_s": {"rev-vdW-DF2": [8.8, 9.3, 9.6], "r²SCAN+rVV10": [8.4, 8.9, 9.3], "optB88-vdW": [9.1, 9.5, 9.8], "RPBE": [9.8, 10.1, 10.4], "range": [1.4, 1.2, 1.1], "range_without_RPBE": [0.7, 0.6, 0.5]}}}, "in_rev-vdW-DF2": {"apart": {"CH3CH2OH*": "O to 1 Ni", "Cl*": "Cl to 3 Ni", "CH3CH2O*": "O to 3 Ni", "HCl*": "Cl to 1 Ni"}, "along_the_path": {"before": {"eV_against_the_top_on_the_structures_mesh": -1.29, "parting_O8–H9_Å": 0.98, "forming_H9–Cl10_Å": 2.67, "bonded": "O to 1 Ni; Cl to 3 Ni"}, "top": {"eV_against_the_top_on_the_structures_mesh": 0.0, "parting_O8–H9_Å": 2.02, "forming_H9–Cl10_Å": 1.32, "bonded": "O to 2 Ni"}, "after": {"eV_against_the_top_on_the_structures_mesh": -0.25, "parting_O8–H9_Å": 4.18, "forming_H9–Cl10_Å": 1.34, "bonded": "O to 3 Ni"}}, "at_the_top": {"bonds_to_the_slab_Å": {"O8–Ni(s)": [1.95, 1.97]}, "own_bonds_Å": {"C1–C5": 1.51, "C5–O8": 1.46, "H9–Cl10": 1.32}, "bader_charge_e": -0.54, "bader_charges_e": {"C1": 0.02, "C5": 0.44, "O8": -1.03, "Cl10": -0.34}, "work_function_eV": {"clean": 5.33, "with_it": 4.84}, "d_band_centre_of_the_bonded_atoms_when_clean_eV": -1.46, "moment_of_the_cell_μB": {"clean": 41.45, "with_it": 41.75}, "largest_move_of_a_slab_atom_Å": 0.09, "wavenumbers_cm-1": "51i 14 38 65 85 122 183 203 242 278 335 445 493 786 829 975 1069 1119 1244 1323 1356 1426 1430 1449 2493 2900 2933 2952 3001 3016", "structure_Å": "C1 0.00 0.00 3.48; H2 -0.07 -0.49 4.46; H3 -0.87 -0.29 2.88; H4 -0.03 1.09 3.64; C5 1.28 -0.42 2.79; H6 1.31 -1.51 2.61; H7 2.17 -0.15 3.39; O8 1.40 0.26 1.51; H9 2.15 1.94 2.35; Cl10 2.74 2.84 3.10; Ni(s) 0.13 -0.20 0.06; Ni(s) 2.65 -0.22 0.08"}}, "run_times": ["a search for a fragment's poses with the learned potential PET-MAD (73 atoms): 750 s on 16 vCPUs (Intel Xeon).", "a search for a step's saddles with the learned potential PET-MAD (74 atoms): 4,498 s on 16 vCPUs (AMD EPYC).", "rev-vdW-DF2 search for a saddle and its ends in our DFT code, with the learned potential PET-MAD choosing the steps, 2 runs (74 atoms): 344 to 7,608 s each on 16 vCPUs (AMD EPYC, Intel Xeon).", "rev-vdW-DF2 relaxation of a slab in our DFT code (64 atoms): 78 s on 16 vCPUs (AMD EPYC).", "rev-vdW-DF2 single point on a slab in our DFT code, with a search for lower electronic states, 3 runs (64 to 74 atoms): 145 to 398 s each on 16 vCPUs (AMD EPYC, Intel Xeon).", "r²SCAN+rVV10 single point on a slab in our DFT code, with a search for lower electronic states, 2 runs (64 to 74 atoms): 550 to 1,178 s each on 16 vCPUs (Intel Xeon).", "optB88-vdW single point on a slab in our DFT code, with a search for lower electronic states, 2 runs (64 to 74 atoms): 158 to 340 s each on 16 vCPUs (AMD EPYC, Intel Xeon).", "RPBE single point on a slab in our DFT code, with a search for lower electronic states, 2 runs (64 to 74 atoms): 140 to 316 s each on 16 vCPUs (AMD EPYC, Intel Xeon).", "searches for saddles and their ends with a learned potential, and not DFT (74 atoms): 59 s on one shared H100.", "rev-vdW-DF2 force constants of an adsorbate by finite differences in our DFT code, 2 runs (74 atoms): 600 to 661 s each on 16 vCPUs (AMD EPYC)."]}